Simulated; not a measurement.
{"formula": "YVF5", "space_group": "C2/c", "property": "electric field gradients and quadrupole couplings", "method": {"name": "r²SCAN+U (U = 1 eV on V)", "program": "dft", "known_error": "In our tests on 74 crystals, none a known magnet or with a U, 83 quadrupole couplings lay typically 10% from the measured ones, but small ones can be far off, and in four salts with nearly degenerate d orbitals Fe's Mössbauer splittings were mostly 1.6 to 3 times too large."}, "notes": ["The gradients are for atoms at rest. Vzz is the tensor's principal value of largest size. A coupling is the size of eQVzz/h, for the isotope's tabulated quadrupole moment Q (Stone, IAEA, INDC(NDS)-0833, 2021). A site's number counts its element's sites in the structure's order.", "The gradients are those of the magnetic state, whose order, uneven filling of the orbitals or slight distortion can give a site a gradient or an asymmetry that the structure's symmetry forbids. Where it makes a site's atoms differ, the largest is given. An NQR line leaves out the hyperfine field of that order, which would split it.", "The remaining notes are on the crystal's structure and ground state.", "In our tests on five chlorides and bromides, the gap in r²SCAN with a U was up to 1.5 eV too narrow. We have tested no fluoride, whose gap may be several eV too narrow.", "r²SCAN+U can choose the wrong magnetic order, or give one to a crystal that really has none."], "caution": "The crystal's structure or ground state is in some doubt; see the notes after the results.", "values": {"sites": {"Y": {"Vzz_1e21_V_per_m2": -8.8, "asymmetry": 0.29}, "V": {"Vzz_1e21_V_per_m2": 3.4, "asymmetry": 0.77, "Vzz_axis": "at 90° to its shortest bond (to F)", "isotope": "51V", "quadrupole_coupling_size_MHz": 4.27, "highest_NQR_line_MHz": 0.857}, "F1": {"Vzz_1e21_V_per_m2": -5.26, "asymmetry": 0.33}, "F2": {"Vzz_1e21_V_per_m2": -4.52, "asymmetry": 0.44}, "F3": {"Vzz_1e21_V_per_m2": 5.29, "asymmetry": 0.03}}}, "structure": {"cell": {"a": 9.117, "b": 6.698, "c": 7.598, "beta": 114.3}, "sites": [["Y", "4e", 0, 0.45, 0.25], ["V", "4a", 0, 0, 0], ["F", "4e", 0, 0.1168, 0.25], ["F", "8f", 0.0082, 0.314, 0.9648], ["F", "8f", 0.245, 0.0271, 0.627]], "relaxed_in": "r²SCAN+U (U = 1 eV on V)", "starting_structure": "a calculated one from the Alexandria database"}, "ground_state": {"method": "r²SCAN+U", "program": "dft", "energy_above_hull_meV_per_atom": 69, "magnetic_order": "antiferromagnetic", "kind_of_order_is_decided_in_this_method": false}, "notes_on_the_results": {"notes": ["By Löwdin's projections, V's d orbitals hold 3.47 electrons, and dxy + dx²−y² − (dxz + dyz)/2 − dz² is −0.03, with z along the axis of Vzz. These counts move charge from anions to cations, so they compare only between sites with like neighbours, and to about 0.03 electron. A positive imbalance makes Vzz more positive, but uneven p orbitals, which aren't counted, often outweigh it.", "The remaining notes are on the crystal's structure and ground state.", "The magnetic order is undecided, since the lowest states are too close to rank with confidence.", "The gap depends on the order: in r²SCAN+U and on the same k-points, another state, with a net moment of 3.0 μB per formula unit, has a gap that is 0.31 eV narrower."]}, "run_times": {"this_property": ["r²SCAN+U single point with electric field gradients (14 atoms, 192 k-points, spin-polarised): 23 s on 16 vCPUs (AMD EPYC).", "r²SCAN+U single point (14 atoms, 192 k-points, spin-polarised): 46 s on 16 vCPUs (AMD EPYC).", "Together these used 18 vCPU-minutes."]}}